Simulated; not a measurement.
{"formula": "Bi2MnSe4", "space_group": "C2/m", "property": "lattice thermal conductivity", "of": {"temperature_K": 300}, "method": {"name": "the phonons' Boltzmann equation with three-phonon, four-phonon and isotope scattering but none by spins, and wave-like tunnelling between branches, on forces from r²SCAN+rVV10", "program": "The DFT code, phono3py 4.13 and FourPhonon 1.3, with our own scripts for the force constants", "known_error": "In our test of r²SCAN near 300 K on 7 crystals with such strongly damped phonons, it was typically a factor of 1.4 from the measured value, and mostly too low. None of those was a metal or a magnet, or held hydrogen."}, "notes": ["The crystal is taken as perfectly ordered, and any mixing of its elements on one kind of site, as in a solid solution, would usually lower the conductivity, and greatly if their masses differ widely.", "The conductivity is a mean over directions, for the perfect lattice as it is at 0 K, whether or not that survives to this temperature.", "The force constants were fitted to the forces in 50 randomly displaced supercells, with Born charges found by perturbation theory with PBEsol+U, on the crystal as relaxed in that, with a U of 3.9 eV on Mn.", "The strongest bonds set the cubic forces' share, which says little of a loosely held atom.", "The carriers' medians are weighted by the heat that each mode carries, and that of the free path needn't be the product of the other two. These medians follow whichever modes still carry the heat, so more scattering can raise them.", "The carriers' speed along a direction is only its part that way, and the figures that name no direction are of the mean.", "Branches are counted from the lowest at each wavevector.", "The phonons' mesh has 450 wavevectors, and a listed mode's share of the heat is that of all its equivalent wavevectors together. The modes nearest Γ also stand for the longer waves that the mesh misses, so their shares, and those of the lowest frequencies, depend on the mesh.", "Tunnelling between branches is in the conductivity, and is left out of the shares of the heat and of the medians.", "The grains' walls are taken to scatter every phonon. The values by axis within one grain have the bulk crystal's tunnelling.", "An element's sites are numbered in the order in which the structure lists them.", "The heat capacity and the diffusivity too are the vibrations' alone.", "Wavevectors q are in the reciprocal axes of the conventional cell.", "The vibrations are calculated without spin–orbit coupling, which can shift them with such heavy atoms.", "The remaining notes are on the crystal's structure and ground state.", "Without spin–orbit coupling, the gap in r²SCAN+rVV10 of a compound of Pb, Bi or Po can be far wider than the real one, as it is in PbTe and Bi₂Te₃.", "With spin–orbit coupling a gap in r²SCAN+rVV10 is usually too narrow, so it needn't be nearer the real one than the gap without.", "r²SCAN+rVV10 can choose the wrong magnetic order, or give one to a crystal that really has none."], "caution": "Some of these results are doubtful; see the notes after them.", "structure": {"cell": {"a": 13.221, "b": 4.057, "c": 15.274, "beta": 115.54}, "sites": [["Bi", "4i", 0.2201, 0, 0.3714], ["Bi", "4i", 0.3518, 0, 0.1398], ["Mn", "2a", 0, 0, 0], ["Mn", "2c", 0, 0, 0.5], ["Se", "4i", 0.0144, 0, 0.1747], ["Se", "4i", 0.1663, 0, 0.6797], ["Se", "4i", 0.3425, 0, 0.9561], ["Se", "4i", 0.4015, 0, 0.557]], "relaxed_in": "r²SCAN+rVV10", "starting_structure": "a calculated one from the Materials Project"}, "values": {"conductivity_W_per_m_K": 1.0, "conductivity_by_axis_W_per_m_K": {"a": 0.96, "b": 1.6, "c": 0.6}, "principal_conductivities_W_per_m_K": [0.58, 0.98, 1.6], "isotopically_pure_conductivity_W_per_m_K": 1.0, "conductivity_in_100_nm_grains_W_per_m_K": 0.87, "conductivity_by_axis_within_one_100_nm_grain_W_per_m_K": {"a": 0.78, "b": 1.4, "c": 0.48}, "frequency_below_which_heat_is_carried_in_100_nm_grains_cm-1": {"50%": 33, "90%": 109}, "percent_of_heat_by_the_lowest_three_branches_in_100_nm_grains": 47, "lattice_thermal_diffusivity_mm2_per_s": 0.68, "isochoric_heat_capacity_MJ_per_m3_K": 1.53, "heat_carriers": {"median_free_path_nm": 13, "median_speed_km_per_s": 1.4, "median_lifetime_ps": 9.0, "percent_of_heat_capacity_that_carries_half_the_heat": 1.3}, "heat_carriers_along_the_best_direction": {"median_speed_km_per_s": 1.1, "median_lifetime_ps": 6.9, "percent_of_heat_capacity_that_carries_half_the_heat": 1.5}, "heat_carriers_along_the_worst_direction": {"median_speed_km_per_s": 1.1, "median_lifetime_ps": 17, "percent_of_heat_capacity_that_carries_half_the_heat": 0.18}, "frequency_below_which_heat_is_carried_cm-1": {"50%": 27, "90%": 98}, "percent_of_heat_by_frequency_cm-1": {"0 to 20": 31, "20 to 40": 37, "40 to 60": 15, "60 to 80": 5, "80 to 100": 3, "100 to 120": 3, "120 to 140": 3, "over 140": 4}, "percent_of_heat_by_branch": {"1": 22, "2": 16, "3": 16, "4": 11, "5": 5, "6": 4, "7 to 42": 26}, "modes_that_carry_the_most_heat": [{"branch": 2, "at": "q = (1/5, 1/15, 0)", "equivalent_wavevectors": 4, "frequency_cm-1": 14, "speed_km_per_s": 1.7, "lifetime_ps": 66, "percent_of_heat": 3.2}, {"branch": 3, "at": "q = (1/5, 0, 0)", "equivalent_wavevectors": 2, "frequency_cm-1": 16, "speed_km_per_s": 2.9, "lifetime_ps": 37, "percent_of_heat": 2.9}, {"branch": 3, "at": "q = (0, 1/15, 0)", "equivalent_wavevectors": 2, "frequency_cm-1": 19, "speed_km_per_s": 3.3, "lifetime_ps": 26, "percent_of_heat": 2.7}, {"branch": 3, "at": "q = (0, 0, 1/3)", "equivalent_wavevectors": 2, "frequency_cm-1": 14, "speed_km_per_s": 1.7, "lifetime_ps": 70, "percent_of_heat": 2.6}, {"branch": 2, "at": "q = (1/5, 1/15, −1/3)", "equivalent_wavevectors": 4, "frequency_cm-1": 17, "speed_km_per_s": 1.6, "lifetime_ps": 36, "percent_of_heat": 2.0}, {"branch": 1, "at": "q = (1/5, 0, 0)", "equivalent_wavevectors": 2, "frequency_cm-1": 9, "speed_km_per_s": 1.6, "lifetime_ps": 72, "percent_of_heat": 1.9}, {"branch": 4, "at": "q = (1/5, 0, −1/3)", "equivalent_wavevectors": 2, "frequency_cm-1": 21, "speed_km_per_s": 2.5, "lifetime_ps": 21, "percent_of_heat": 1.8}, {"branch": 1, "at": "q = (1/5, 1/15, 0)", "equivalent_wavevectors": 4, "frequency_cm-1": 11, "speed_km_per_s": 1.5, "lifetime_ps": 36, "percent_of_heat": 1.4}], "heat_capacity_weighted_anharmonic_linewidth_percent_of_frequency": 4.0, "cubic_forces_at_classical_thermal_displacements_percent_of_harmonic": 21, "four_phonon_percent_of_heat_carrying_phonons_scattering": 9, "tunnelling_percent_of_conductivity": 20}, "ground_state": {"method": "r²SCAN+rVV10", "program": "dft", "energy_above_hull_meV_per_atom": 1, "magnetic_order": "antiferromagnetic"}, "notes_on_the_results": {"notes": ["The direction of the lowest principal value lies 11° from the normal to a and b.", "The forces are those of the antiferromagnetic state that was calculated, at 0 K. Its spins then have less symmetry than the crystal, so the fit averages the force constants over their domains, and misses the harmonic forces by 0.4%. Heat that the spins carry is left out, and so is their scattering of phonons. That scattering would lower the lattice's part, above all where the spins are disordered. In our test at 300 K, MnF₂, MnO and MnTe, and NiO and Fe₂O₃ with a U, came out at 0.7 to 1.4 times their measured conductivities, but Cr₂O₃ at 3.4 times.", "The conductivity would be 8% higher without four-phonon scattering, and 1% lower in the relaxation-time approximation.", "Our own correction for the longest sound waves, which phono3py's mesh samples poorly, gives 10% of the conductivity.", "Tunnelling isn't calculated again for the mean values without four-phonon scattering, with one isotope of each element and in grains, but is held at 0.21 W/(m K).", "By the fitted force constants, the lowest optical mode at Γ is 12 cm⁻¹, moving the atoms mostly along b, with 57% of its kinetic energy on Bi (34% on Bi2 and 23% on Bi1) and 37% on Se (12% on Se4 and 11% on Se2); and the lowest mode of the waves that double the cell, at q = (0, 0, 1/2), is 7 cm⁻¹, moving the atoms mostly along b, with 60% of its kinetic energy on Bi (59% on Bi2) and 34% on Se (18% on Se1 and 16% on Se3). Under 40 cm⁻¹ the fit can be off by tens of cm⁻¹, and can hide a weak instability.", "At 300 K its phonons are strongly damped. Heat then also shifts their frequencies, which is left out, and can change the value by a third or more.", "In its harmonic spectrum, by frozen waves, a mode at Γ or on the zone's boundary is too soft, beside the calculation's noise, to be sure of its frequency or that it's real.", "The remaining notes are on the crystal's structure and ground state.", "The ground state's band edges weren't searched for again with spin–orbit coupling, so its gap with that may be too wide."]}, "run_times": {"this_property": ["Drawing of randomly displaced supercells: 2 s on 4 vCPUs (Intel Xeon).", "r²SCAN+rVV10 single point, 54 runs (spin-polarised): from 34 s (84 atoms, 2 k-points) to 4.5 min (140 atoms, 3 k-points) on 16 vCPUs (AMD EPYC), summing to 1.7 h.", "PBEsol+U single point, 2 runs (28 atoms, spin-polarised): 14 s (18 k-points) and 34 s (72 k-points) on 16 vCPUs (AMD EPYC).", "PBEsol+U relaxation (28 atoms, 18 k-points, spin-polarised, 6 steps): 28 s on 16 vCPUs (AMD EPYC).", "PBEsol+U single point with band energies, 4 runs (28 atoms, 72 k-points, spin-polarised): from 46 s (bands at 15 k-points) to 2.4 min (bands at 112 k-points) on 16 vCPUs (AMD EPYC), summing to 5.5 min.", "PBEsol+U DFPT permittivity and Born charges with their ground state (28 atoms, 40 k-points, spin-polarised): 36 min on 32 vCPUs (AMD EPYC).", "phono3py and FourPhonon, phonon Boltzmann transport with three-phonon scattering and randomly sampled four-phonon processes, after a fit of force constants to given forces (14 atoms, 450 three-phonon q-points): 5.0 min on 16 vCPUs (AMD EPYC).", "Together these used 49 vCPU-hours."]}}